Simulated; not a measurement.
{"material": "amorphous Sc₀.₉B₀.₁O₁.₅ on 4H-SiC", "family": "amorphous insulators on GaN and silicon carbide", "design": {"channel": "4H-SiC", "host": "Sc", "guest": "B", "share": 0.1, "nitrogen": 0}, "what": "one periodic stack of amorphous Sc₀.₉B₀.₁O₁.₅ and 4H-SiC(0001), with two interfaces", "formula": "Sc36B4C120H24O72Si120", "method": "Quenched from the melt with the learned potential PET-MAD, and partly relaxed in r²SCAN with the channel's inner planes held. The barriers use this stack's line-up, HSE06 edges for the channel, and dielectric-dependent PBE0 edges for the vibrating glass. The channel is two mirrored halves, whose backs are capped with hydrogen and face each other across a gap.", "check_against_measurements": {"summary": "Barriers for holes were compared with 18 photoemission values from three groups, mostly of simple oxides on GaN. A change of insulator within one group's values was 0.63 eV off, against 1.03 eV for predicting no change, but among the metal oxides alone it was hardly better than predicting no change. Barriers for electrons failed the same check (1.6 eV off, no better than no change), and oxynitrides, the interface's own dipole and the other properties are unchecked.", "properties": {"barrier for holes": {"bar": "missed, with an error in a change of 0.63 eV, where 0.5 was allowed and predicting no change gives 1.03", "least_change_taken_as_resolved": "0.65 eV"}}, "failed": {"barrier for electrons": "an error in a change of 1.63 eV, against a bar of 0.50 and 1.60 for predicting no change"}}, "known_limit": "Against 12 measured cases on GaN and SiC, ten of this method's conduction edges were within about 0.8 eV, as often high as low. MgO's was about 3 eV too low, and that of an oxide of Al and Ti 1.5 eV too high. So a change in the barrier for electrons between insulators was no better than predicting none.", "caveats": ["By our own rule, a cell is partly crystallised if its cations' strongest Bragg peak is over half a perfect crystal's. Glassy ones have 0.15 to 0.4 of it, and some lie between.", "The hybrid's gaps of these glasses can miss those of real films by about 2 eV either way. Silica's is 9.9 eV against a measured 8.9 (Afanas'ev and Stesmans, 2000), and MgO's barriers on GaN are 2.3 eV for holes and 0.1 for electrons, against a measured 1.2 and 2.8 (Supardan and colleagues, 2019)."], "quench_ps": 13.8, "partly_crystallised": false, "strongest_bragg_peak_of_the_cations": 0.258, "barriers_ev": {"electrons": 0.459, "holes": 2.454}, "r2scan_gap_at_one_k_point_ev": 2.707, "largest_force_left_ev_angstrom": 0.074, "structure_from_learned_potential": {"lattice_angstrom": [[9.228, 5.328, 0.0], [-9.228, 5.328, 0.0], [0.0, 0.0, 43.317]], "sites_fractional": [["Si", 0.001, 0.5027, 0.6333], ["Si", 0.1658, 0.8341, 0.6334], ["Si", 0.9979, 0.9983, 0.6342], ["Si", 0.1675, 0.3353, 0.6329], ["Si", 0.3288, 0.6627, 0.6311], ["Si", 0.3349, 0.1698, 0.6333], ["Si", 0.5008, 0.5017, 0.633], ["Si", 0.6692, 0.8331, 0.632], ["Si", 0.4994, 0.0043, 0.6312], ["Si", 0.6641, 0.3329, 0.6332], ["Si", 0.8354, 0.6694, 0.6348], ["Si", 0.834, 0.1694, 0.6327], ["C", 0.1653, 0.6672, 0.6178], ["C", 0.332, 0.0019, 0.6183], ["C", 0.1656, 0.1668, 0.6194], ["C", 0.333, 0.4994, 0.6176], ["C", 0.4993, 0.8334, 0.619], ["C", 0.5002, 0.3348, 0.618], ["C", 0.6687, 0.6672, 0.6186], ["C", 0.8335, 0.0017, 0.6184], ["C", 0.6675, 0.1685, 0.6178], ["C", 0.8331, 0.5011, 0.6196], ["C", 0.9995, 0.8343, 0.6186], ["C", 0.0014, 0.3361, 0.6185], ["Si", 0.1659, 0.6665, 0.5745], ["Si", 0.3327, 0.0005, 0.5746], ["Si", 0.1663, 0.1664, 0.5752], ["Si", 0.333, 0.4995, 0.5743], ["Si", 0.4999, 0.8333, 0.5746], ["Si", 0.5001, 0.3335, 0.5747], ["Si", 0.6675, 0.6666, 0.5748], ["Si", 0.8336, 0.0003, 0.5747], ["Si", 0.6669, 0.1672, 0.5744], ["Si", 0.8333, 0.5004, 0.5753], ["Si", 0.9997, 0.8335, 0.5751], ["Si", 0.0004, 0.3341, 0.5747], ["C", 0.1667, 0.5, 0.5601], ["C", 0.3333, 0.8333, 0.5601], ["C", 0.1667, 1.0, 0.5601], ["C", 0.3333, 0.3333, 0.5601], ["C", 0.5, 0.6667, 0.5601], ["C", 0.5, 0.1667, 0.5601], ["C", 0.6667, 0.5, 0.5601], ["C", 0.8333, 0.8333, 0.5601], ["C", 0.6667, 1.0, 0.5601], ["C", 0.8333, 0.3333, 0.5601], ["C", 0.0, 0.6667, 0.5601], ["C", 0.0, 0.1667, 0.5601], ["Si", 0.1667, 0.5, 0.5164], ["Si", 0.3333, 0.8333, 0.5164], ["Si", 0.1667, 1.0, 0.5164], ["Si", 0.3333, 0.3333, 0.5164], ["Si", 0.5, 0.6667, 0.5164], ["Si", 0.5, 0.1667, 0.5164], ["Si", 0.6667, 0.5, 0.5164], ["Si", 0.8333, 0.8333, 0.5164], ["Si", 0.6667, 1.0, 0.5164], ["Si", 0.8333, 0.3333, 0.5164], ["Si", 0.0, 0.6667, 0.5164], ["Si", 0.0, 0.1667, 0.5164], ["C", 0.1667, 0.6667, 0.5018], ["C", 0.3333, 0.0, 0.5018], ["C", 0.1667, 0.1667, 0.5018], ["C", 0.3333, 0.5, 0.5018], ["C", 0.5, 0.8333, 0.5018], ["C", 0.5, 0.3333, 0.5018], ["C", 0.6667, 0.6667, 0.5018], ["C", 0.8333, 0.0, 0.5018], ["C", 0.6667, 0.1667, 0.5018], ["C", 0.8333, 0.5, 0.5018], ["C", 0.0, 0.8333, 0.5018], ["C", 0.0, 0.3333, 0.5018], ["Si", 0.1667, 0.6667, 0.4582], ["Si", 0.3333, 0.0, 0.4582], ["Si", 0.1667, 0.1667, 0.4582], ["Si", 0.3333, 0.5, 0.4582], ["Si", 0.5, 0.8333, 0.4582], ["Si", 0.5, 0.3333, 0.4582], ["Si", 0.6667, 0.6667, 0.4582], ["Si", 0.8333, 0.0, 0.4582], ["Si", 0.6667, 0.1667, 0.4582], ["Si", 0.8333, 0.5, 0.4582], ["Si", 0.0, 0.8333, 0.4582], ["Si", 0.0, 0.3333, 0.4582], ["C", 1.0, 0.5, 0.4439], ["C", 0.1667, 0.8333, 0.4439], ["C", 0.0, 0.0, 0.4439], ["C", 0.1667, 0.3333, 0.4439], ["C", 0.3333, 0.6667, 0.4439], ["C", 0.3333, 0.1667, 0.4439], ["C", 0.5, 0.5, 0.4439], ["C", 0.6667, 0.8333, 0.4439], ["C", 0.5, 1.0, 0.4439], ["C", 0.6667, 0.3333, 0.4439], ["C", 0.8333, 0.6667, 0.4439], ["C", 0.8333, 0.1667, 0.4439], ["Si", 1.0, 0.5, 0.4001], ["Si", 0.1667, 0.8333, 0.4001], ["Si", 0.0, 0.0, 0.4001], ["Si", 0.1667, 0.3333, 0.4001], ["Si", 0.3333, 0.6667, 0.4001], ["Si", 0.3333, 0.1667, 0.4001], ["Si", 0.5, 0.5, 0.4001], ["Si", 0.6667, 0.8333, 0.4001], ["Si", 0.5, 1.0, 0.4001], ["Si", 0.6667, 0.3333, 0.4001], ["Si", 0.8333, 0.6667, 0.4001], ["Si", 0.8333, 0.1667, 0.4001], ["C", 0.1667, 0.6667, 0.3856], ["C", 0.3333, 0.0, 0.3856], ["C", 0.1667, 0.1667, 0.3856], ["C", 0.3333, 0.5, 0.3856], ["C", 0.5, 0.8333, 0.3856], ["C", 0.5, 0.3333, 0.3856], ["C", 0.6667, 0.6667, 0.3856], ["C", 0.8333, 0.0, 0.3856], ["C", 0.6667, 0.1667, 0.3856], ["C", 0.8333, 0.5, 0.3856], ["C", 0.0, 0.8333, 0.3856], ["C", 0.0, 0.3333, 0.3856], ["H", 0.1667, 0.6667, 0.3609], ["H", 0.3333, 0.0, 0.3609], ["H", 0.1667, 0.1667, 0.3609], ["H", 0.3333, 0.5, 0.3609], ["H", 0.5, 0.8333, 0.3609], ["H", 0.5, 0.3333, 0.3609], ["H", 0.6667, 0.6667, 0.3609], ["H", 0.8333, 0.0, 0.3609], ["H", 0.6667, 0.1667, 0.3609], ["H", 0.8333, 0.5, 0.3609], ["H", 0.0, 0.8333, 0.3609], ["H", 0.0, 0.3333, 0.3609], ["Si", 0.0001, 0.5001, 0.002], ["Si", 0.1614, 0.831, 0.9998], ["Si", 0.9987, 0.9981, 0.0013], ["Si", 0.1618, 0.3293, 0.999], ["Si", 0.3323, 0.6656, 0.9993], ["Si", 0.3341, 0.1643, 0.0004], ["Si", 0.4949, 0.497, 0.9981], ["Si", 0.6679, 0.8331, 0.0003], ["Si", 0.4994, 0.9989, 0.9992], ["Si", 0.6689, 0.3321, 0.0006], ["Si", 0.8288, 0.6612, 0.9992], ["Si", 0.8329, 0.1665, 0.9999], ["C", 0.1679, 0.6679, 0.0146], ["C", 0.3308, 0.9969, 0.014], ["C", 0.1672, 0.1657, 0.0144], ["C", 0.3296, 0.4973, 0.0135], ["C", 0.4991, 0.8318, 0.0139], ["C", 0.5003, 0.3333, 0.0137], ["C", 0.6629, 0.6625, 0.0138], ["C", 0.8331, 0.0004, 0.0147], ["C", 0.666, 0.1645, 0.0148], ["C", 0.8326, 0.499, 0.0151], ["C", 0.9957, 0.8297, 0.0147], ["C", 0.9991, 0.3318, 0.0149], ["Si", 0.1674, 0.6673, 0.0582], ["Si", 0.3328, 0.9993, 0.0579], ["Si", 0.167, 0.1668, 0.0581], ["Si", 0.3327, 0.4996, 0.0576], ["Si", 0.4997, 0.833, 0.0578], ["Si", 0.5002, 0.3338, 0.0578], ["Si", 0.6657, 0.6655, 0.0576], ["Si", 0.8331, 0.0001, 0.0582], ["Si", 0.6666, 0.1662, 0.0581], ["Si", 0.8329, 0.5, 0.0584], ["Si", 0.9991, 0.8324, 0.0581], ["Si", 1.0, 0.3329, 0.0582], ["C", 0.1667, 0.5, 0.0725], ["C", 0.3333, 0.8333, 0.0725], ["C", 0.1667, 1.0, 0.0725], ["C", 0.3333, 0.3333, 0.0725], ["C", 0.5, 0.6667, 0.0725], ["C", 0.5, 0.1667, 0.0725], ["C", 0.6667, 0.5, 0.0725], ["C", 0.8333, 0.8333, 0.0725], ["C", 0.6667, 1.0, 0.0725], ["C", 0.8333, 0.3333, 0.0725], ["C", 0.0, 0.6667, 0.0725], ["C", 0.0, 0.1667, 0.0725], ["Si", 0.1667, 0.5, 0.1163], ["Si", 0.3333, 0.8333, 0.1163], ["Si", 0.1667, 1.0, 0.1163], ["Si", 0.3333, 0.3333, 0.1163], ["Si", 0.5, 0.6667, 0.1163], ["Si", 0.5, 0.1667, 0.1163], ["Si", 0.6667, 0.5, 0.1163], ["Si", 0.8333, 0.8333, 0.1163], ["Si", 0.6667, 1.0, 0.1163], ["Si", 0.8333, 0.3333, 0.1163], ["Si", 0.0, 0.6667, 0.1163], ["Si", 0.0, 0.1667, 0.1163], ["C", 0.1667, 0.6667, 0.1308], ["C", 0.3333, 0.0, 0.1308], ["C", 0.1667, 0.1667, 0.1308], ["C", 0.3333, 0.5, 0.1308], ["C", 0.5, 0.8333, 0.1308], ["C", 0.5, 0.3333, 0.1308], ["C", 0.6667, 0.6667, 0.1308], ["C", 0.8333, 0.0, 0.1308], ["C", 0.6667, 0.1667, 0.1308], ["C", 0.8333, 0.5, 0.1308], ["C", 0.0, 0.8333, 0.1308], ["C", 0.0, 0.3333, 0.1308], ["Si", 0.1667, 0.6667, 0.1744], ["Si", 0.3333, 0.0, 0.1744], ["Si", 0.1667, 0.1667, 0.1744], ["Si", 0.3333, 0.5, 0.1744], ["Si", 0.5, 0.8333, 0.1744], ["Si", 0.5, 0.3333, 0.1744], ["Si", 0.6667, 0.6667, 0.1744], ["Si", 0.8333, 0.0, 0.1744], ["Si", 0.6667, 0.1667, 0.1744], ["Si", 0.8333, 0.5, 0.1744], ["Si", 0.0, 0.8333, 0.1744], ["Si", 0.0, 0.3333, 0.1744], ["C", 1.0, 0.5, 0.1888], ["C", 0.1667, 0.8333, 0.1888], ["C", 0.0, 0.0, 0.1888], ["C", 0.1667, 0.3333, 0.1888], ["C", 0.3333, 0.6667, 0.1888], ["C", 0.3333, 0.1667, 0.1888], ["C", 0.5, 0.5, 0.1888], ["C", 0.6667, 0.8333, 0.1888], ["C", 0.5, 1.0, 0.1888], ["C", 0.6667, 0.3333, 0.1888], ["C", 0.8333, 0.6667, 0.1888], ["C", 0.8333, 0.1667, 0.1888], ["Si", 1.0, 0.5, 0.2325], ["Si", 0.1667, 0.8333, 0.2325], ["Si", 0.0, 0.0, 0.2325], ["Si", 0.1667, 0.3333, 0.2325], ["Si", 0.3333, 0.6667, 0.2325], ["Si", 0.3333, 0.1667, 0.2325], ["Si", 0.5, 0.5, 0.2325], ["Si", 0.6667, 0.8333, 0.2325], ["Si", 0.5, 1.0, 0.2325], ["Si", 0.6667, 0.3333, 0.2325], ["Si", 0.8333, 0.6667, 0.2325], ["Si", 0.8333, 0.1667, 0.2325], ["C", 0.1667, 0.6667, 0.2471], ["C", 0.3333, 0.0, 0.2471], ["C", 0.1667, 0.1667, 0.2471], ["C", 0.3333, 0.5, 0.2471], ["C", 0.5, 0.8333, 0.2471], ["C", 0.5, 0.3333, 0.2471], ["C", 0.6667, 0.6667, 0.2471], ["C", 0.8333, 0.0, 0.2471], ["C", 0.6667, 0.1667, 0.2471], ["C", 0.8333, 0.5, 0.2471], ["C", 0.0, 0.8333, 0.2471], ["C", 0.0, 0.3333, 0.2471], ["H", 0.1667, 0.6667, 0.2718], ["H", 0.3333, 0.0, 0.2718], ["H", 0.1667, 0.1667, 0.2718], ["H", 0.3333, 0.5, 0.2718], ["H", 0.5, 0.8333, 0.2718], ["H", 0.5, 0.3333, 0.2718], ["H", 0.6667, 0.6667, 0.2718], ["H", 0.8333, 0.0, 0.2718], ["H", 0.6667, 0.1667, 0.2718], ["H", 0.8333, 0.5, 0.2718], ["H", 0.0, 0.8333, 0.2718], ["H", 0.0, 0.3333, 0.2718], ["O", 0.0356, 0.5085, 0.9067], ["O", 0.8669, 0.5003, 0.7294], ["O", 0.8449, 0.1843, 0.6704], ["Sc", 0.4201, 0.1655, 0.8652], ["O", 0.696, 0.9006, 0.7859], ["O", 0.1292, 0.4262, 0.7881], ["O", 0.4758, 0.4933, 0.9597], ["Sc", 0.8174, 0.3331, 0.6986], ["O", 0.0048, 0.5072, 0.6721], ["O", 0.5651, 0.1651, 0.8382], ["O", 0.8946, 0.218, 0.9004], ["O", 0.504, 0.8393, 0.7314], ["Sc", 0.0438, 0.9794, 0.8755], ["O", 0.6797, 0.4796, 0.8544], ["O", 0.1415, 0.8196, 0.9617], ["O", 0.9627, 0.8021, 0.7314], ["O", 0.8449, 0.6799, 0.6728], ["O", 0.3242, 0.6571, 0.6695], ["O", 0.4927, 0.4989, 0.6701], ["Sc", 0.2082, 0.0703, 0.8086], ["O", 0.152, 0.3117, 0.961], ["Sc", 0.7097, 0.1595, 0.8717], ["Sc", 0.525, 0.6932, 0.9365], ["O", 0.6651, 0.8277, 0.6704], ["O", 0.0938, 0.5712, 0.8438], ["Sc", 0.8717, 0.0457, 0.8075], ["Sc", 0.9899, 0.1557, 0.6991], ["O", 0.2312, 0.9977, 0.8529], ["O", 0.8467, 0.4593, 0.7908], ["B", 0.8752, 0.7614, 0.8255], ["Sc", 0.6892, 0.0258, 0.7496], ["O", 0.3784, 0.7294, 0.7845], ["Sc", 0.5307, 0.8909, 0.8144], ["O", 0.0944, 0.1571, 0.8427], ["Sc", 0.8025, 0.8097, 0.7045], ["O", 0.6158, 0.6387, 0.9022], ["Sc", 0.4806, 0.1439, 0.7018], ["O", 0.8673, 0.8753, 0.839], ["Sc", 0.868, 0.3505, 0.934], ["O", 0.3349, 0.2129, 0.7741], ["O", 0.325, 0.4899, 0.7293], ["Sc", 0.1794, 0.7784, 0.8617], ["Sc", 0.22, 0.3287, 0.7647], ["O", 0.4998, 0.01, 0.962], ["Sc", 0.2828, 0.5882, 0.8198], ["O", 0.8325, 0.9967, 0.7239], ["Sc", 0.0217, 0.6918, 0.7015], ["O", 0.8247, 0.1933, 0.7819], ["O", 0.3476, 0.1828, 0.6712], ["Sc", 0.7828, 0.5838, 0.7586], ["O", 0.0564, 0.0849, 0.7831], ["O", 0.8437, 0.1767, 0.9619], ["O", 0.1919, 0.9146, 0.7815], ["B", 0.4462, 0.892, 0.8996], ["O", 0.1712, 0.3404, 0.6715], ["O", 0.5337, 0.6796, 0.8385], ["O", 0.0051, 0.5054, 0.9645], ["Sc", 0.9632, 0.4026, 0.7641], ["Sc", 0.4873, 0.6571, 0.7558], ["Sc", 0.1633, 0.6682, 0.9362], ["O", 0.4799, 0.3126, 0.7291], ["O", 0.665, 0.6599, 0.7377], ["Sc", 0.0374, 0.3922, 0.871], ["O", 0.0018, 0.3366, 0.7229], ["O", 0.7735, 0.6634, 0.8051], ["O", 0.3035, 0.7895, 0.9024], ["O", 0.8541, 0.3213, 0.8462], ["Sc", 0.9625, 0.8234, 0.9368], ["O", 0.3476, 0.1702, 0.962], ["Sc", 0.3213, 0.8558, 0.757], ["O", 0.4066, 0.4951, 0.7891], ["Sc", 0.1376, 0.0007, 0.744], ["O", 0.5238, 0.0287, 0.7811], ["O", 0.5519, 0.855, 0.9024], ["O", 0.9818, 0.9939, 0.6719], ["Sc", 0.5204, 0.17, 0.936], ["B", 0.468, 0.2996, 0.7605], ["Sc", 0.4938, 0.8328, 0.6869], ["O", 0.3526, 0.7974, 0.8406], ["O", 0.8691, 0.9193, 0.9044], ["Sc", 0.2963, 0.2885, 0.9348], ["O", 0.9853, 0.7415, 0.8356], ["Sc", 0.3521, 0.3493, 0.6977], ["O", 0.1673, 0.1926, 0.7249], ["Sc", 0.5518, 0.5164, 0.8216], ["O", 0.1599, 0.8241, 0.6704], ["O", 0.6634, 0.1759, 0.7246], ["Sc", 0.6456, 0.47, 0.8986], ["Sc", 0.6603, 0.2325, 0.7969], ["O", 0.4491, 0.2909, 0.9046], ["O", 0.0538, 0.8102, 0.8982], ["O", 0.8273, 0.6559, 0.9614], ["Sc", 0.6778, 0.8131, 0.8712], ["O", 0.6577, 0.3178, 0.6709], ["O", 0.6794, 0.3283, 0.9628], ["Sc", 0.8789, 0.5174, 0.8338], ["O", 0.4861, 0.038, 0.8952], ["O", 0.7009, 0.308, 0.9054], ["B", 0.2239, 0.2865, 0.8457], ["O", 0.6724, 0.8329, 0.9628], ["O", 0.3527, 0.2875, 0.8384], ["Sc", 0.9483, 0.1051, 0.9303], ["O", 0.173, 0.6686, 0.7288], ["O", 0.7079, 0.9985, 0.846], ["O", 0.5878, 0.376, 0.7793], ["O", 0.3319, 0.6659, 0.9605], ["O", 0.4975, 0.0057, 0.6694], ["O", 0.3131, 0.9945, 0.7262], ["Sc", 0.1777, 0.5171, 0.7027], ["O", 0.9974, 0.9955, 0.9635], ["O", 0.2285, 0.4123, 0.854], ["O", 0.1364, 0.1485, 0.9075]]}, "structure_after_r2scan": {"lattice_angstrom": [[9.228, 5.328, 0.0], [-9.228, 5.328, 0.0], [0.0, 0.0, 43.317]], "sites_fractional": [["Si", 0.0014, 0.5021, 0.6331], ["Si", 0.1665, 0.8338, 0.6332], ["Si", 0.9983, 0.9981, 0.6338], ["Si", 0.168, 0.3349, 0.6327], ["Si", 0.329, 0.6623, 0.6311], ["Si", 0.3353, 0.1693, 0.6331], ["Si", 0.5011, 0.5013, 0.6328], ["Si", 0.6697, 0.8327, 0.632], ["Si", 0.4999, 0.0039, 0.6311], ["Si", 0.6645, 0.3324, 0.633], ["Si", 0.836, 0.669, 0.6344], ["Si", 0.8345, 0.1691, 0.6325], ["C", 0.1658, 0.6669, 0.6178], ["C", 0.3326, 0.0016, 0.6183], ["C", 0.1661, 0.1665, 0.6194], ["C", 0.3334, 0.4994, 0.6176], ["C", 0.4997, 0.8331, 0.619], ["C", 0.5008, 0.3346, 0.618], ["C", 0.6691, 0.667, 0.6185], ["C", 0.8336, 0.0013, 0.6184], ["C", 0.6678, 0.168, 0.6178], ["C", 0.8334, 0.5006, 0.6196], ["C", 0.0003, 0.8341, 0.6185], ["C", 0.0018, 0.3358, 0.6184], ["Si", 0.1659, 0.6663, 0.5745], ["Si", 0.3328, 0.0004, 0.5746], ["Si", 0.1665, 0.1663, 0.5751], ["Si", 0.333, 0.4994, 0.5743], ["Si", 0.4999, 0.8331, 0.5746], ["Si", 0.5002, 0.3335, 0.5747], ["Si", 0.6676, 0.6665, 0.5748], ["Si", 0.8335, 0.0001, 0.5747], ["Si", 0.667, 0.167, 0.5744], ["Si", 0.8333, 0.5002, 0.5752], ["Si", 0.9998, 0.8334, 0.575], ["Si", 0.0005, 0.334, 0.5747], ["C", 0.1667, 0.5, 0.5601], ["C", 0.3333, 0.8333, 0.5601], ["C", 0.1667, 1.0, 0.5601], ["C", 0.3333, 0.3333, 0.5601], ["C", 0.5, 0.6667, 0.5601], ["C", 0.5, 0.1667, 0.5601], ["C", 0.6667, 0.5, 0.5601], ["C", 0.8333, 0.8333, 0.5601], ["C", 0.6667, 1.0, 0.5601], ["C", 0.8333, 0.3333, 0.5601], ["C", 0.0, 0.6667, 0.5601], ["C", 0.0, 0.1667, 0.5601], ["Si", 0.1667, 0.5, 0.5164], ["Si", 0.3333, 0.8333, 0.5164], ["Si", 0.1667, 1.0, 0.5164], ["Si", 0.3333, 0.3333, 0.5164], ["Si", 0.5, 0.6667, 0.5164], ["Si", 0.5, 0.1667, 0.5164], ["Si", 0.6667, 0.5, 0.5164], ["Si", 0.8333, 0.8333, 0.5164], ["Si", 0.6667, 1.0, 0.5164], ["Si", 0.8333, 0.3333, 0.5164], ["Si", 0.0, 0.6667, 0.5164], ["Si", 0.0, 0.1667, 0.5164], ["C", 0.1667, 0.6667, 0.5018], ["C", 0.3333, 0.0, 0.5018], ["C", 0.1667, 0.1667, 0.5018], ["C", 0.3333, 0.5, 0.5018], ["C", 0.5, 0.8333, 0.5018], ["C", 0.5, 0.3333, 0.5018], ["C", 0.6667, 0.6667, 0.5018], ["C", 0.8333, 0.0, 0.5018], ["C", 0.6667, 0.1667, 0.5018], ["C", 0.8333, 0.5, 0.5018], ["C", 0.0, 0.8333, 0.5018], ["C", 0.0, 0.3333, 0.5018], ["Si", 0.1667, 0.6667, 0.4582], ["Si", 0.3333, 0.0, 0.4582], ["Si", 0.1667, 0.1667, 0.4582], ["Si", 0.3333, 0.5, 0.4582], ["Si", 0.5, 0.8333, 0.4582], ["Si", 0.5, 0.3333, 0.4582], ["Si", 0.6667, 0.6667, 0.4582], ["Si", 0.8333, 0.0, 0.4582], ["Si", 0.6667, 0.1667, 0.4582], ["Si", 0.8333, 0.5, 0.4582], ["Si", 0.0, 0.8333, 0.4582], ["Si", 0.0, 0.3333, 0.4582], ["C", 1.0, 0.5, 0.4439], ["C", 0.1667, 0.8333, 0.4439], ["C", 0.0, 0.0, 0.4439], ["C", 0.1667, 0.3333, 0.4439], ["C", 0.3333, 0.6667, 0.4439], ["C", 0.3333, 0.1667, 0.4439], ["C", 0.5, 0.5, 0.4439], ["C", 0.6667, 0.8333, 0.4439], ["C", 0.5, 1.0, 0.4439], ["C", 0.6667, 0.3333, 0.4439], ["C", 0.8333, 0.6667, 0.4439], ["C", 0.8333, 0.1667, 0.4439], ["Si", 1.0, 0.5, 0.4001], ["Si", 0.1667, 0.8333, 0.4001], ["Si", 0.0, 0.0, 0.4001], ["Si", 0.1667, 0.3333, 0.4001], ["Si", 0.3333, 0.6667, 0.4001], ["Si", 0.3333, 0.1667, 0.4001], ["Si", 0.5, 0.5, 0.4001], ["Si", 0.6667, 0.8333, 0.4001], ["Si", 0.5, 1.0, 0.4001], ["Si", 0.6667, 0.3333, 0.4001], ["Si", 0.8333, 0.6667, 0.4001], ["Si", 0.8333, 0.1667, 0.4001], ["C", 0.1667, 0.6667, 0.3856], ["C", 0.3333, 0.0, 0.3856], ["C", 0.1667, 0.1667, 0.3856], ["C", 0.3333, 0.5, 0.3856], ["C", 0.5, 0.8333, 0.3856], ["C", 0.5, 0.3333, 0.3856], ["C", 0.6667, 0.6667, 0.3856], ["C", 0.8333, 0.0, 0.3856], ["C", 0.6667, 0.1667, 0.3856], ["C", 0.8333, 0.5, 0.3856], ["C", 0.0, 0.8333, 0.3856], ["C", 0.0, 0.3333, 0.3856], ["H", 0.1667, 0.6667, 0.3609], ["H", 0.3333, 0.0, 0.3609], ["H", 0.1667, 0.1667, 0.3609], ["H", 0.3333, 0.5, 0.3609], ["H", 0.5, 0.8333, 0.3609], ["H", 0.5, 0.3333, 0.3609], ["H", 0.6667, 0.6667, 0.3609], ["H", 0.8333, 0.0, 0.3609], ["H", 0.6667, 0.1667, 0.3609], ["H", 0.8333, 0.5, 0.3609], ["H", 0.0, 0.8333, 0.3609], ["H", 0.0, 0.3333, 0.3609], ["Si", 0.001, 0.5005, 0.002], ["Si", 0.1618, 0.8314, 0.9997], ["Si", 0.9994, 0.9983, 0.0013], ["Si", 0.1626, 0.3295, 0.999], ["Si", 0.3335, 0.666, 0.9994], ["Si", 0.3349, 0.1647, 0.0003], ["Si", 0.4957, 0.4977, 0.9981], ["Si", 0.6688, 0.8338, 0.0003], ["Si", 0.4999, 0.9991, 0.9992], ["Si", 0.6697, 0.3325, 0.0005], ["Si", 0.8291, 0.6614, 0.999], ["Si", 0.8337, 0.1671, 0.0], ["C", 0.1686, 0.6683, 0.0144], ["C", 0.3313, 0.9971, 0.0139], ["C", 0.1679, 0.1658, 0.0142], ["C", 0.3302, 0.4975, 0.0134], ["C", 0.5, 0.8325, 0.0138], ["C", 0.5012, 0.3339, 0.0136], ["C", 0.6636, 0.6631, 0.0136], ["C", 0.8339, 0.0009, 0.0146], ["C", 0.6665, 0.1648, 0.0146], ["C", 0.8333, 0.4994, 0.0149], ["C", 0.996, 0.8299, 0.0145], ["C", 0.9999, 0.3325, 0.0148], ["Si", 0.1676, 0.6674, 0.0581], ["Si", 0.3327, 0.9992, 0.0578], ["Si", 0.1671, 0.1667, 0.058], ["Si", 0.3327, 0.4995, 0.0575], ["Si", 0.4998, 0.8332, 0.0577], ["Si", 0.5004, 0.3339, 0.0577], ["Si", 0.6658, 0.6654, 0.0576], ["Si", 0.8332, 0.0003, 0.0582], ["Si", 0.6667, 0.1661, 0.058], ["Si", 0.833, 0.5, 0.0583], ["Si", 0.999, 0.8323, 0.0581], ["Si", 0.0001, 0.3329, 0.0582], ["C", 0.1667, 0.5, 0.0725], ["C", 0.3333, 0.8333, 0.0725], ["C", 0.1667, 1.0, 0.0725], ["C", 0.3333, 0.3333, 0.0725], ["C", 0.5, 0.6667, 0.0725], ["C", 0.5, 0.1667, 0.0725], ["C", 0.6667, 0.5, 0.0725], ["C", 0.8333, 0.8333, 0.0725], ["C", 0.6667, 1.0, 0.0725], ["C", 0.8333, 0.3333, 0.0725], ["C", 0.0, 0.6667, 0.0725], ["C", 0.0, 0.1667, 0.0725], ["Si", 0.1667, 0.5, 0.1163], ["Si", 0.3333, 0.8333, 0.1163], ["Si", 0.1667, 1.0, 0.1163], ["Si", 0.3333, 0.3333, 0.1163], ["Si", 0.5, 0.6667, 0.1163], ["Si", 0.5, 0.1667, 0.1163], ["Si", 0.6667, 0.5, 0.1163], ["Si", 0.8333, 0.8333, 0.1163], ["Si", 0.6667, 1.0, 0.1163], ["Si", 0.8333, 0.3333, 0.1163], ["Si", 0.0, 0.6667, 0.1163], ["Si", 0.0, 0.1667, 0.1163], ["C", 0.1667, 0.6667, 0.1308], ["C", 0.3333, 0.0, 0.1308], ["C", 0.1667, 0.1667, 0.1308], ["C", 0.3333, 0.5, 0.1308], ["C", 0.5, 0.8333, 0.1308], ["C", 0.5, 0.3333, 0.1308], ["C", 0.6667, 0.6667, 0.1308], ["C", 0.8333, 0.0, 0.1308], ["C", 0.6667, 0.1667, 0.1308], ["C", 0.8333, 0.5, 0.1308], ["C", 0.0, 0.8333, 0.1308], ["C", 0.0, 0.3333, 0.1308], ["Si", 0.1667, 0.6667, 0.1744], ["Si", 0.3333, 0.0, 0.1744], ["Si", 0.1667, 0.1667, 0.1744], ["Si", 0.3333, 0.5, 0.1744], ["Si", 0.5, 0.8333, 0.1744], ["Si", 0.5, 0.3333, 0.1744], ["Si", 0.6667, 0.6667, 0.1744], ["Si", 0.8333, 0.0, 0.1744], ["Si", 0.6667, 0.1667, 0.1744], ["Si", 0.8333, 0.5, 0.1744], ["Si", 0.0, 0.8333, 0.1744], ["Si", 0.0, 0.3333, 0.1744], ["C", 1.0, 0.5, 0.1888], ["C", 0.1667, 0.8333, 0.1888], ["C", 0.0, 0.0, 0.1888], ["C", 0.1667, 0.3333, 0.1888], ["C", 0.3333, 0.6667, 0.1888], ["C", 0.3333, 0.1667, 0.1888], ["C", 0.5, 0.5, 0.1888], ["C", 0.6667, 0.8333, 0.1888], ["C", 0.5, 1.0, 0.1888], ["C", 0.6667, 0.3333, 0.1888], ["C", 0.8333, 0.6667, 0.1888], ["C", 0.8333, 0.1667, 0.1888], ["Si", 1.0, 0.5, 0.2325], ["Si", 0.1667, 0.8333, 0.2325], ["Si", 0.0, 0.0, 0.2325], ["Si", 0.1667, 0.3333, 0.2325], ["Si", 0.3333, 0.6667, 0.2325], ["Si", 0.3333, 0.1667, 0.2325], ["Si", 0.5, 0.5, 0.2325], ["Si", 0.6667, 0.8333, 0.2325], ["Si", 0.5, 1.0, 0.2325], ["Si", 0.6667, 0.3333, 0.2325], ["Si", 0.8333, 0.6667, 0.2325], ["Si", 0.8333, 0.1667, 0.2325], ["C", 0.1667, 0.6667, 0.2471], ["C", 0.3333, 0.0, 0.2471], ["C", 0.1667, 0.1667, 0.2471], ["C", 0.3333, 0.5, 0.2471], ["C", 0.5, 0.8333, 0.2471], ["C", 0.5, 0.3333, 0.2471], ["C", 0.6667, 0.6667, 0.2471], ["C", 0.8333, 0.0, 0.2471], ["C", 0.6667, 0.1667, 0.2471], ["C", 0.8333, 0.5, 0.2471], ["C", 0.0, 0.8333, 0.2471], ["C", 0.0, 0.3333, 0.2471], ["H", 0.1667, 0.6667, 0.2718], ["H", 0.3333, 0.0, 0.2718], ["H", 0.1667, 0.1667, 0.2718], ["H", 0.3333, 0.5, 0.2718], ["H", 0.5, 0.8333, 0.2718], ["H", 0.5, 0.3333, 0.2718], ["H", 0.6667, 0.6667, 0.2718], ["H", 0.8333, 0.0, 0.2718], ["H", 0.6667, 0.1667, 0.2718], ["H", 0.8333, 0.5, 0.2718], ["H", 0.0, 0.8333, 0.2718], ["H", 0.0, 0.3333, 0.2718], ["O", 0.0404, 0.5112, 0.9067], ["O", 0.8688, 0.5012, 0.7294], ["O", 0.846, 0.1842, 0.6702], ["Sc", 0.4265, 0.1701, 0.8655], ["O", 0.7019, 0.9029, 0.7859], ["O", 0.135, 0.4303, 0.7878], ["O", 0.4775, 0.4953, 0.9596], ["Sc", 0.8186, 0.3331, 0.6984], ["O", 0.0056, 0.5065, 0.672], ["O", 0.5729, 0.1749, 0.8381], ["O", 0.8994, 0.2215, 0.9005], ["O", 0.5062, 0.8389, 0.7315], ["Sc", 0.0497, 0.9874, 0.8758], ["O", 0.686, 0.4846, 0.8546], ["O", 0.1416, 0.8193, 0.9615], ["O", 0.9686, 0.8059, 0.7305], ["O", 0.8463, 0.679, 0.6725], ["O", 0.3253, 0.6575, 0.6695], ["O", 0.493, 0.4989, 0.6699], ["Sc", 0.2129, 0.0722, 0.8086], ["O", 0.154, 0.3115, 0.9609], ["Sc", 0.7159, 0.164, 0.8718], ["Sc", 0.5289, 0.6962, 0.9366], ["O", 0.6652, 0.8272, 0.6703], ["O", 0.0985, 0.5732, 0.8442], ["Sc", 0.8759, 0.0489, 0.8075], ["Sc", 0.9913, 0.1557, 0.6987], ["O", 0.237, 0.0021, 0.853], ["O", 0.8505, 0.4618, 0.7908], ["B", 0.8805, 0.7642, 0.8251], ["Sc", 0.6926, 0.026, 0.7494], ["O", 0.3832, 0.7292, 0.7846], ["Sc", 0.5354, 0.8896, 0.8147], ["O", 0.1024, 0.1642, 0.8427], ["Sc", 0.8055, 0.81, 0.7038], ["O", 0.6258, 0.6451, 0.9026], ["Sc", 0.4826, 0.144, 0.7012], ["O", 0.8753, 0.8791, 0.839], ["Sc", 0.8712, 0.3526, 0.9344], ["O", 0.3383, 0.2124, 0.7738], ["O", 0.3269, 0.4899, 0.7291], ["Sc", 0.1823, 0.782, 0.8617], ["Sc", 0.2233, 0.3296, 0.7647], ["O", 0.5007, 0.0101, 0.9618], ["Sc", 0.2842, 0.5902, 0.82], ["O", 0.8338, 0.9965, 0.7234], ["Sc", 0.0237, 0.6919, 0.7009], ["O", 0.8299, 0.1958, 0.7815], ["O", 0.3476, 0.1814, 0.671], ["Sc", 0.7838, 0.5831, 0.7587], ["O", 0.0615, 0.0879, 0.7834], ["O", 0.8461, 0.1785, 0.9619], ["O", 0.1956, 0.9155, 0.7816], ["B", 0.4485, 0.8942, 0.8994], ["O", 0.1722, 0.3396, 0.6714], ["O", 0.5422, 0.6862, 0.838], ["O", 0.0081, 0.5069, 0.9644], ["Sc", 0.9681, 0.4066, 0.764], ["Sc", 0.4897, 0.6558, 0.7555], ["Sc", 0.1674, 0.6703, 0.9367], ["O", 0.4814, 0.3123, 0.7287], ["O", 0.6688, 0.6612, 0.7373], ["Sc", 0.0436, 0.3938, 0.8714], ["O", 0.0029, 0.3366, 0.7228], ["O", 0.7771, 0.6683, 0.8046], ["O", 0.3051, 0.7948, 0.9024], ["O", 0.8621, 0.3229, 0.8459], ["Sc", 0.9634, 0.8247, 0.9368], ["O", 0.3498, 0.1718, 0.9618], ["Sc", 0.3236, 0.8546, 0.7571], ["O", 0.4118, 0.4955, 0.789], ["Sc", 0.1434, 0.0027, 0.7439], ["O", 0.5293, 0.0288, 0.7814], ["O", 0.5512, 0.8532, 0.9017], ["O", 0.9832, 0.9943, 0.6716], ["Sc", 0.5226, 0.1708, 0.9364], ["B", 0.471, 0.2996, 0.7601], ["Sc", 0.4945, 0.8322, 0.6869], ["O", 0.3552, 0.8001, 0.8402], ["O", 0.875, 0.9278, 0.9043], ["Sc", 0.3038, 0.2954, 0.9353], ["O", 0.9905, 0.7423, 0.8343], ["Sc", 0.3538, 0.3489, 0.6973], ["O", 0.1693, 0.1931, 0.7249], ["Sc", 0.5576, 0.5203, 0.8217], ["O", 0.1627, 0.8243, 0.6703], ["O", 0.6646, 0.1751, 0.7245], ["Sc", 0.6517, 0.4739, 0.899], ["Sc", 0.6647, 0.2336, 0.7965], ["O", 0.455, 0.296, 0.9048], ["O", 0.0545, 0.8145, 0.8976], ["O", 0.8276, 0.6565, 0.961], ["Sc", 0.6854, 0.818, 0.8716], ["O", 0.6588, 0.3172, 0.6708], ["O", 0.6806, 0.3288, 0.9626], ["Sc", 0.8841, 0.5183, 0.8339], ["O", 0.4919, 0.0411, 0.8948], ["O", 0.7061, 0.3117, 0.905], ["B", 0.2324, 0.2923, 0.846], ["O", 0.6746, 0.8345, 0.9628], ["O", 0.3601, 0.2924, 0.8385], ["Sc", 0.9563, 0.1117, 0.931], ["O", 0.1739, 0.6666, 0.729], ["O", 0.7135, 0.0024, 0.8459], ["O", 0.5915, 0.3763, 0.7786], ["O", 0.3353, 0.6679, 0.9605], ["O", 0.4985, 0.0043, 0.6694], ["O", 0.3182, 0.9939, 0.7263], ["Sc", 0.1793, 0.5166, 0.7023], ["O", 0.9988, 0.9956, 0.9634], ["O", 0.238, 0.4186, 0.8543], ["O", 0.1439, 0.1572, 0.9073]]}, "definitions": "The barrier for holes is the channel's valence edge less the insulator's, and that for electrons is the insulator's conduction edge less the channel's. By our own rule, the glass's valence edge passes over one filled level for every 20 anions, which in oxides usually puts it 0.2 to 0.7 eV under the highest, and with nitrogen can put it further. Its conduction edge passes over up to as many empty levels that are spread over fewer than ten atoms.", "run_times": ["r²SCAN and HSE06 on the channel's crystal (8 atoms): 8 s on 16 vCPUs (Intel Xeon).", "melt, quench and vibrations of the glass with PET-MAD, 6 runs (105 atoms): 1,580 to 1,895 s each on 4 vCPUs (AMD EPYC).", "r²SCAN relaxation of the glass in the DFT code, 6 runs (105 atoms): 182 to 604 s each on 16 vCPUs (AMD EPYC, Intel Xeon).", "levels of the glass in the DFT code, once with HSE06 and twice with dielectric-dependent PBE0, 6 runs (105 atoms): 257 to 541 s each on 16 vCPUs (AMD EPYC, Intel Xeon).", "melt and quench of the insulator on the channel with PET-MAD, 10 runs (280 atoms): 697 to 3,211 s each on 16 vCPUs (AMD EPYC, Intel Xeon).", "r²SCAN relaxation of the stack in the DFT code, 10 runs (376 atoms): 186 to 417 s each on 16 vCPUs (Intel Xeon)."]}